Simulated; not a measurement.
{"formula": "Bi2SnF8", "space_group": "C2/m", "property": "lattice thermal conductivity", "of": {"temperature_K": 300}, "method": {"name": "harmonic phonons by finite displacements in r²SCAN", "program": "Our DFT code for the forces and phonopy 4.13 for the interpolation, with our own scripts for the force constants and sums", "known_error": "In our tests of r²SCAN, 11 of 136 crystals with a measured structure had an imaginary mode, and in 7 crystals whose lowest mode was at 20i to 73i cm⁻¹, VASP's lay within 9 cm⁻¹ of it."}, "notes": ["The vibrations are calculated without spin–orbit coupling, which can shift them with such heavy atoms.", "The remaining notes are on the crystal's structure and ground state.", "Without spin–orbit coupling, the gap in r²SCAN of a compound of Pb, Bi or Po can be far wider than the real one, as it is in PbTe and Bi₂Te₃.", "With spin–orbit coupling a gap in r²SCAN is usually too narrow, so it needn't be nearer the real one than the gap without."], "caution": "Some of these results are doubtful; see the notes after them.", "structure": {"cell": {"a": 7.122, "b": 10.517, "c": 4.349, "beta": 103.3}, "sites": [["Bi", "4g", 0, 0.3192, 0], ["Sn", "2c", 0, 0, 0.5], ["F", "4h", 0, 0.2386, 0.5], ["F", "4i", 0.359, 0, 0.6867], ["F", "8j", 0.1873, 0.1364, 0.0811]], "relaxed_in": "r²SCAN", "starting_structure": "a calculated one from the Alexandria database"}, "values": {"conductivity_W_per_m_K": null}, "ground_state": {"method": "r²SCAN", "program": "our DFT code", "energy_above_hull_meV_per_atom": 74, "magnetic_order": "none"}, "notes_on_the_results": {"notes": ["No conductivity was calculated, since the Boltzmann equation needs every phonon to be real.", "There are imaginary modes at 6 of the 6 wavevectors that were calculated. The lowest calculated mode is 114i cm⁻¹ at Γ. It has 59% of its kinetic energy on F and 41% on Sn, and moves the atoms mostly along a. F moves furthest. So the crystal would distort at 0 K, unless zero-point motion prevents it. Heat can make such a structure stable, which harmonic phonons can't show."]}, "run_times": {"this_property": ["Our DFT code, r²SCAN single point, 23 runs (11 atoms, 96 k-points): 11 to 19 s each on 4 vCPUs (AMD EPYC), summing to 5.8 min.", "Our DFT code, r²SCAN single point, 67 runs (22 atoms, 48 k-points): 6 to 15 s each on 16 vCPUs (AMD EPYC), summing to 12 min.", "Our DFT code, r²SCAN DFPT permittivity and Born charges with their ground state (11 atoms, 72 k-points, further k-points of its own for the field's response): 12 s on 16 vCPUs (AMD EPYC).", "phonopy, phonon spectrum and thermal properties from given force constants (11 atoms): 3 s on 4 vCPUs (AMD EPYC).", "phonopy, phonon density of states from given force constants (11 atoms): 2 s on 4 vCPUs (AMD EPYC).", "Together these used 3.6 vCPU-hours."]}}